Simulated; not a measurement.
{"formula": "Fe3O4", "space_group": "Fd-3m", "property": "the elastic constants, and the bulk, shear and Young's moduli", "method": {"name": "small strains, starting from the crystal as relaxed in RPBE", "program": "our DFT code", "run_in": "RPBE", "as_run": ["Our DFT code strained the relaxed crystal, in RPBE."], "in_general": "The cell is strained slightly along each independent direction, its atoms are relaxed, and the elastic constants are read from the stresses, in the ground state's own method and magnetic order. The moduli are Hill's means for a dense polycrystal at 0 K. They say how a perfect crystal gives at first, and nothing of when it yields or breaks. Our DFT code, VASP or ABINIT gives the forces and stresses, and our own scripts fit the constants to them. Outside our DFT code they also relax the atoms, and they correct VASP's stress for its cutoff.", "caveats": ["The ground state's runs didn't search the filling of the open d or f shell, so a state of lower energy, perhaps with a gap, may have been missed."]}, "notes": ["Our DFT code strained the relaxed crystal, in RPBE."], "values": {"bulk_modulus_in_GPa": 156, "shear_modulus_in_GPa": 50, "Young's_modulus_in_GPa": 137}, "structure": {"origin_choice": 2, "cell": {"a": 8.482}, "sites": [["Fe", "8a", 0.125, 0.125, 0.125], ["Fe", "16d", 0.5, 0.5, 0.5], ["O", "32e", 0.2545, 0.2545, 0.2545]], "relaxed_in": "RPBE", "starting_structure": "a measured one from the Crystallography Open Database"}, "notes_on_the_results": {"notes": ["Elastic constants in GPa (atoms relaxed under strains of about 2%): C₁₁ = 212, C₁₂ = 127, C₄₄ = 56.7.", "A polycrystal, by Hill's mean: bulk modulus 156 GPa, shear modulus 50.4 GPa, Young's modulus 137 GPa, Poisson's ratio 0.35."]}, "run_times": {"this_calculation": ["Our DFT code, RPBE relaxation in a fixed cell for the elastic constants, 3 runs (14 atoms, 12×12×12 k-mesh, spin-polarised): from 13 s (1 step) to 3.2 min (5 steps) on 16 vCPUs (AMD EPYC), summing to 6.3 min."]}}